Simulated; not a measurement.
{"formula": "CuZn", "space_group": "Pm-3m", "property": "the elastic constants, and the bulk, shear and Young's moduli", "method": {"name": "small strains, starting from the crystal as relaxed in revTPSS", "program": "VASP 6.6.1", "run_in": "revTPSS", "as_run": ["VASP strained the relaxed crystal, in revTPSS."], "in_general": "The cell is strained slightly along each independent direction, its atoms are relaxed, and the elastic constants are read from the stresses, in the ground state's own method and magnetic order. The moduli are Hill's means for a dense polycrystal at 0 K. They say how a perfect crystal gives at first, and nothing of when it yields or breaks. Our DFT code, VASP or ABINIT gives the forces and stresses, and our own scripts fit the constants to them. Outside our DFT code they also relax the atoms, and they correct VASP's stress for its cutoff."}, "notes": ["VASP strained the relaxed crystal, in revTPSS."], "caution": "Some of these results are doubtful; see the notes after them.", "values": {"bulk_modulus_in_GPa": 145, "shear_modulus_in_GPa": 42, "Young's_modulus_in_GPa": 115}, "structure": {"cell": {"a": 2.901}, "sites": [["Cu", "1a", 0, 0, 0], ["Zn", "1b", 0.5, 0.5, 0.5]], "relaxed_in": "revTPSS", "starting_structure": "a measured one from the Crystallography Open Database"}, "notes_on_the_results": {"notes": ["Elastic constants in GPa (atoms relaxed under strains of about 2%): C₁₁ = 155, C₁₂ = 140, C₄₄ = 107.", "A polycrystal, by Hill's mean: bulk modulus 145 GPa, shear modulus 41.9 GPa, Young's modulus 115 GPa, Poisson's ratio 0.37. The crystal is so anisotropic that the mean is only a rough guide, since Reuss's and Voigt's bounds put the shear modulus between 16.7 and 67.1 GPa."]}, "run_times": {"this_calculation": ["The learned potential PET-OMat, finite-difference Hessian to precondition DFT's relaxation, 2 runs (2 atoms): 1 s each on 4 vCPUs (AMD EPYC).", "VASP, revTPSS relaxation in a fixed cell for the elastic constants, 2 runs (2 atoms, 28×28×28 k-mesh, 1 step): 4.1 to 4.2 min each on 16 vCPUs (AMD EPYC).", "Together these used 2.2 vCPU-hours."]}}